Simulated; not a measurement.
{"what": "Modifying a surface, as before an etch: added H, on 4H-SiC(000-1), with one H on each top C atom", "coverage": "2 H atoms in the cell, which is 2.0 per nm², or 1/6 for each (1×1) cell of the unreconstructed face", "series": "The coverage changes, through 2, 4, 6, 8 and 12 in the cell.", "method": "Plane-wave PAW DFT in our DFT code, with a smooth cutoff centred on 570 eV, a Γ-centred 3×3 mesh, a dipole correction, and Gaussian smearing of 0.02 eV, extrapolated to zero. Slabs and gases were relaxed in r²SCAN+rVV10. RPBE, rev-vdW-DF2 and HSE06 are single points on the r²SCAN+rVV10 structures and lattice, and of those only rev-vdW-DF2 has dispersion. The cell keeps the untreated lattice, so a modified layer can be strained. Energies have no zero-point, thermal or spin–orbit terms, and none is a barrier. Each slab's energy had a search for lower electronic states, spin-polarised ones included (a lighter one in HSE06). Each gas is the lowest of a few shapes, in each functional's own lowest spin, which needn't be the measured ground state.", "starting_surface": "C₄₈H₂₄Si₄₈, over 98.3 Å². The slab was cut from the bulk crystal, with 4 bilayers and an H-capped back. The lowest bilayer and its H are held. It ends on a hexagonally stacked bilayer, which is one of this polytype's two sorts of terrace.", "search": "Basin hopping with short anneals, on the learned potentials PET-MAD-XS and PET-MAD-S (1.6), which have no spin, tried 5,679 structures, with the added atoms on the surface, in its bonds and beneath it. The surface's own atoms could move, but none was added or lost. A structure didn't count if a molecule had come off (but for a hydride that hydrogen bonds hold), if two like added atoms had bonded, if one lay among the held atoms, or if it stood over 6 Å above the starting top. DFT calculated 1 of them and relaxed 1, with PET-MAD-S choosing the optimiser's steps. The lowest in this cell needn't be the real surface's form, nor one that it can reach.", "known_errors": "This kind's check against measurements passed for structures, and missed for energies and levels. In r²SCAN+rVV10, 25 bond lengths of adatoms on metals, Si and Ge were off by a mean 1.3% (0.03 Å), and the commonest site was right in all 30 layers, though for I on Ni(100) the lowest structure was a rebuilt one, and not the measured overlayer. It overbound H, O, Cl and I on metals by a mean 12% of the bond to the free atom (0.41 eV in 14 cases, against a mark of 8%), and by 28% in the four with a halogen. On those 14, rev-vdW-DF2 erred by 12% and RPBE by 5%. They take the lowest calculated coverage, which can be below the measured one. In r²SCAN+rVV10, eight changes of a work function, ionisation energy or electron affinity were off by a mean 38% (0.51 eV, against a mark of 25%), and 11 of 12 measured signs were right. The largest error was 87% (2.6 eV), for O on diamond, where the search found a rebuilt layer that the real surface needn't have. No binding energy was checked on a semiconductor. Against nine measured enthalpies of reactions among main-group gases, the bare electronic energies were off by a mean 2% (0.16 eV) in r²SCAN+rVV10, 8% in RPBE, 5% in rev-vdW-DF2 and 2% in HSE06. Against four of tungsten's fluorides, which also lack spin–orbit coupling, r²SCAN+rVV10 overbound by a mean 7% (0.9 eV). Removal energies haven't been checked against measurements, and aren't etch rates. They can jump by several eV between coverages, with how well the hole heals. Of about 1,600 whose remaining atoms another calculation also reached, a fifth were over 10% lower with the rest in its lowest known form. RPBE's removal energies can be far below the others'. In one test each on Si, TiN and HfO₂, relaxing the slabs in RPBE at its own volume raised them by 1, 5 and 19% (up to 0.65 eV), which closed under a fifth of that difference. A second search, twice as hard and from another seed, ended over 0.05 eV a cell above or below the first in 3 of 78 plain overlayers, and in 33 of 76 rebuilt layers. Those 33 differed by a median 3% of the mean reaction energy (0.04 eV), and four by over 10%. On the same structures and one k-point, VASP differed from our DFT code by a mean 0.7% in both 173 reaction energies (0.01 eV) and 100 removal energies (0.03 eV). Lower structures can still have been missed. A rebuilt layer's shift of levels depends on the structure that its search ended in, which all the methods share. In 76 such layers a second search moved it by a mean 22% (0.24 eV) in r²SCAN+rVV10, and by up to 2 eV, with a change of sign. It moved 78 plain overlayers' shifts by a mean 4%, and seven of those by 0.05 to 0.5 eV.", "lowest_structure_in_r²SCAN+rVV10": "Back bonds broken in the cell: 1. Added atoms that lie beneath a neighbour: 0. Atoms other than H, N, O, S and halogens that lie over 1.2 Å from the starting places that they best match: 1 Si (up to 1.2 Å).", "reaction_energies_eV (negative is downhill)": [{"reaction": "1/2 H₂(g) → H(surface)", "mean_from_the_starting_surface": {"r²SCAN+rVV10": 0.32, "RPBE": 0.39, "rev-vdW-DF2": 0.34, "HSE06": 0.36}, "methods_on_its_sign": "they agree"}, {"reaction": "H(g) → H(surface)", "mean_from_the_starting_surface": {"r²SCAN+rVV10": -2.01, "RPBE": -1.89, "rev-vdW-DF2": -2.09, "HSE06": -1.91}, "methods_on_its_sign": "they agree"}], "taking_off_an_atom": {"about": "The energy to take one atom of the surface into the gas, alone or with ligands from within 5 Å. PET-MAD-S ranked up to 12 unlike atoms that have enough within that reach, mostly with only their own and the nearest others, and DFT relaxed what the easiest of those left behind. That had no further search, so each value is an upper bound on its reaction's energy in this cell. A lone atom was taken from a modified site. Bonds and moves are net changes, since a like atom can drop into the hole. Only these products were tried.", "from_this_surface": [{"leaves_as": "SiH(g)", "its_unpaired_electrons_in_r²SCAN+rVV10": 1, "energy_eV": {"r²SCAN+rVV10": 9.05, "RPBE": 8.27, "rev-vdW-DF2": 8.93, "HSE06": 9.07}, "methods_on_the_sign": "they agree", "bonds_cut": {"C–Si": 3}, "its_ligands": "It had 1 of its 1 ligand already.", "atoms_tried": 3, "largest_move_of_the_rest_Å": 1.64}, {"leaves_as": "SiH₄(g)", "its_unpaired_electrons_in_r²SCAN+rVV10": 0, "energy_eV": {"r²SCAN+rVV10": 5.95, "RPBE": 4.4, "rev-vdW-DF2": 5.19, "HSE06": 5.67}, "methods_on_the_sign": "they agree", "bonds_cut": {"C–Si": 3, "C–H": 3}, "net_bonds_gained_by_the_rest": {"C–C": 3, "C–Si": -2}, "its_ligands": "It had 1 of its 4 ligands, and took 3 from other atoms.", "atoms_tried": 4, "largest_move_of_the_rest_Å": 2.51}, {"leaves_as": "CH₄(g)", "its_unpaired_electrons_in_r²SCAN+rVV10": 0, "energy_eV": {"r²SCAN+rVV10": 2.72, "RPBE": 1.66, "rev-vdW-DF2": 2.39, "HSE06": 2.51}, "methods_on_the_sign": "they agree", "bonds_cut": {"C–Si": 3, "Si–H": 1, "C–H": 2}, "net_bonds_gained_by_the_rest": {"C–Si": 1}, "its_ligands": "It had 1 of its 4 ligands, and took 3 from other atoms.", "atoms_tried": 3, "largest_move_of_the_rest_Å": 1.27}], "from_the_starting_surface": [{"leaves_as": "Si(g)", "its_unpaired_electrons_in_r²SCAN+rVV10": 2, "energy_eV": {"r²SCAN+rVV10": 12.43, "RPBE": 11.65, "rev-vdW-DF2": 12.36, "HSE06": 12.65}, "methods_on_the_sign": "they agree", "bonds_cut": {"C–Si": 4}, "atoms_tried": 1, "largest_move_of_the_rest_Å": 0.59, "with_the_rest_in_its_lowest_known_form": {"about": "Another calculation reached a lower structure of the remaining atoms, by taking SiH₄ off the surface with added H (4 in the cell). Getting there from this one may take several hops, which weren't calculated.", "energy_eV": {"r²SCAN+rVV10": 11.87, "RPBE": 10.19, "rev-vdW-DF2": 10.94, "HSE06": 11.71}}}]}, "the_modified_layer": {"about": "All in r²SCAN+rVV10, as means over each group. For the surface's own atoms, two numbers are the values before and after the modification. Bonds are judged by distance. A back bond joins two of the starting surface's atoms, other than H and terminal groups, and counts as broken once it's 25% longer or another atom has gone into it. ICOHP (more negative for a stronger covalent bond, and not a bond energy) and the bond order ICOBI come from our DFT code's own, still provisional projection, and compare only between bonds of the same elements. Bader's charges are left out where their basins are in doubt. Löwdin's depend on the projection, and show only trends.", "added_atoms": [{"atoms": "1 H, bonded to 1 Si", "height_over_those_Å": 1.5, "Bader_charge_e": -0.72, "Löwdin_charge_e": -0.14, "H–Si": {"length_Å": 1.498, "ICOHP_eV": -6.47, "ICOBI": 0.9}}, {"atoms": "1 H, bonded to 1 C", "height_over_those_Å": 1.09, "Bader_charge_e": -0.04, "Löwdin_charge_e": 0.15, "H–C": {"length_Å": 1.088, "ICOHP_eV": -9.12, "ICOBI": 0.88}}], "lowest_and_highest_added_atom_over_the_starting_top_Å": [-2.63, 1.02], "mean_distance_to_the_nearest_like_added_atom_Å": {"H": 3.65}, "the_surface's_atoms": [{"atoms": "1 C, bonded to 1 H of the added atoms", "rise_Å": -0.13, "Bader_charge_e": [-2.89, -2.17], "change_of_Löwdin_charge_e": 0.1, "back_bonds_an_atom": {"before": 4.0, "kept": 3.0, "broken": 1.0}, "kept_back_bonds": {"to": "Si", "length_Å": [1.884, 1.866], "ICOHP_eV": [-7.21, -7.37], "ICOBI": [0.825, 0.832]}}, {"atoms": "1 Si, bonded to 1 H of the added atoms", "rise_Å": 1.22, "Bader_charge_e": [2.91, 2.85], "change_of_Löwdin_charge_e": -0.16, "back_bonds_an_atom": {"before": 4.0, "kept": 3.0, "broken": 1.0}, "kept_back_bonds": {"to": "C", "length_Å": [1.873, 1.897], "ICOHP_eV": [-7.27, -7.02], "ICOBI": [0.843, 0.864]}}], "broken_back_bonds_in_the_cell": 1}, "levels_eV": {"about": "The edges are the highest filled and lowest empty levels on the mesh, from the vacuum over the top face. The whole slab's are often states of its untreated back, so the upper half's take only levels with a third or more of their weight above about the starting slab's middle, and can jump by 1 eV or more as a level crosses that share. They are a thin slab's, which may be surface states, and aren't the bulk's ionisation energy or electron affinity.", "edges": {"r²SCAN+rVV10": {"before": {"whole_slab": [-4.09, -1.16], "upper_half": [-4.09, -1.16]}, "after": {"whole_slab": [-4.34, -1.41], "upper_half": [-4.34, -1.41]}}, "HSE06": {"before": {"whole_slab": [-4.46, -0.96], "upper_half": [-4.46, -0.96]}, "after": {"whole_slab": [-4.7, -1.21], "upper_half": [-4.7, -1.21]}}}, "rise_of_the_vacuum_level_over_the_held_atoms'_potential": {"r²SCAN+rVV10": 0.24, "RPBE": 0.23, "rev-vdW-DF2": 0.22, "HSE06": 0.23}}, "other_structures": {"others_that_r²SCAN+rVV10_relaxed_to_within_0.01_to_0.2_eV_a_cell": 0}, "structure": {"about": "Relaxed in r²SCAN+rVV10, in Cartesian Å, and without its 60 deepest atoms.", "cell": [[10.652, 0.0, 0.0], [-5.326, 9.225, 0.0], [0.0, 0.0, 30.0]], "added": ["H 7.10 3.07 13.76", "H 7.10 3.07 10.11"], "others": ["H 4.80 3.08 12.82", "H -2.40 5.07 12.82", "H 8.25 1.08 12.82", "H 0.00 9.22 12.74", "H 5.32 6.15 12.74", "H 0.00 3.07 12.74", "H 2.66 1.53 12.74", "H -2.66 7.69 12.74", "H 0.00 6.15 12.74", "H 2.66 7.68 12.74", "H 2.66 4.62 12.74", "H -5.32 9.22 12.74", "Si 7.10 3.07 12.27", "C -2.63 4.67 11.82", "C 5.26 3.08 11.82", "C 8.02 1.48 11.82", "C 0.00 9.22 11.64", "C 5.32 6.15 11.64", "C 0.00 3.07 11.64", "C 2.66 1.54 11.64", "C -2.66 7.69 11.64", "C 0.00 0.00 11.64", "C 0.00 6.15 11.64", "C 2.66 7.69 11.64", "C 2.66 4.61 11.64", "Si 4.45 1.55 11.06", "Si -0.90 4.60 11.06", "Si 7.10 6.13 11.06", "Si 4.45 4.60 11.06", "Si 7.10 0.02 11.06", "Si 9.75 1.55 11.06", "Si -0.89 7.69 11.04", "Si 4.44 7.69 11.04", "Si 1.78 3.07 11.04", "Si 1.77 6.15 11.04", "Si 1.77 0.00 11.04", "C 4.44 1.54 9.17", "C -0.90 4.61 9.17", "C 4.44 4.61 9.17", "C 7.10 6.14 9.17", "C 7.10 0.01 9.17", "C 9.76 1.54 9.17", "C -0.89 7.69 9.15", "C 1.77 3.07 9.15", "C 4.44 7.68 9.15", "C 1.78 0.00 9.15", "C 1.78 6.15 9.15", "C 7.10 3.07 9.02", "Si 5.33 0.00 8.53", "Si -0.01 3.07 8.53", "Si 5.33 6.15 8.53", "Si -2.66 7.69 8.53", "Si 10.65 0.00 8.53", "Si 0.00 6.15 8.53", "Si 2.66 1.54 8.53", "Si 2.66 4.61 8.53", "Si 2.66 7.69 8.53", "Si 5.31 3.07 8.50", "Si -2.66 4.63 8.50", "Si 8.00 1.52 8.50"]}, "beyond_DFT": {"method": "The RPA is exact exchange and the random-phase approximation's correlation on PBEsol's orbitals, in our DFT code, as single points without spin on the r²SCAN+rVV10 structures, and rSE adds renormalised single excitations. The slabs have one shifted k-point, or 2×2 where that needed a large correction, and 10 Å or more of vacuum, and the response a cutoff of 200 eV, with our DFT code's own corrections for the mesh and that cutoff. A 2×2 mesh moved three such energies by at most 2%, and six with large corrections by 1 to 22% (about 0.02 eV at most). 400 eV moved three on Si(100) by about 1%. These values haven't been checked against measurements.", "k_mesh": "1×1", "reaction": "1/2 H₂(g) → H(surface)", "mean_from_the_starting_surface_eV": {"RPA": 0.39, "RPA+rSE": 0.35}}, "run_times": ["r²SCAN+rVV10 relaxation of the starting surface in our DFT code, with other functionals' single points (120 atoms): 1,054 s on 16 vCPUs (Intel Xeon).", "r²SCAN+rVV10 relaxations of a gas in our DFT code, with other functionals' single points, 6 runs (1 to 5 atoms): 29 to 682 s each on 8 vCPUs (AMD EPYC).", "relaxations with the treatment undone, on the learned potential PET-MAD-S (1.6): 36 s on 16 vCPUs (Intel Xeon 6975P-C).", "r²SCAN+rVV10 relaxations of the surfaces that products leave behind, in our DFT code, with other functionals' single points, 3 runs (119 to 120 atoms): 2,658 to 3,763 s each on 16 vCPUs (AMD EPYC, Intel Xeon).", "HSE06 single points in our DFT code, from r²SCAN+rVV10's states, 3 runs (120 to 122 atoms): 37 to 94 s each on one H100.", "basin hopping on the learned potentials PET-MAD-XS and PET-MAD-S (1.6), 2 runs (122 atoms): 1,288 to 1,406 s each on 16 vCPUs (AMD EPYC).", "r²SCAN+rVV10 relaxations of a coverage's candidates in our DFT code, with other functionals' single points (122 atoms): 577 s on 16 vCPUs (AMD EPYC).", "the RPA on PBEsol's orbitals, in our DFT code, 3 runs (2 to 122 atoms): 11 to 32 s each on one H100."]}